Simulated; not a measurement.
{"formula": "Na3Fe2(PO4)3", "space_group": "C2/c", "property": "band gap and magnetic moments under pressure", "method": {"name": "r²SCAN+U (U = 2.5 eV on Fe), from cells of slightly less and more volume with the shape and atoms relaxed, at 0 K", "program": "dft", "known_error": "In our tests of r²SCAN on nine mostly stiff crystals without moments, the gap's dE/d ln V was on average 1.0 eV from the measured one and its dE/dP 7 meV per GPa, though a soft crystal's error per GPa can be many times that, and those tests say nothing of a magnet's slopes."}, "notes": ["The remaining notes are on the crystal's structure and ground state.", "In our tests on oxides, the gap in r²SCAN with a U missed measured ones by 0.5 eV on average, and was about as often too wide as too narrow.", "r²SCAN+U can choose the wrong magnetic order, or give one to a crystal that really has none."], "values": {"gap_slope_with_pressure_meV_per_GPa": 34.9, "gap_slope_with_log_volume_eV": -3.64, "least_direct_gap_slope_with_log_volume_eV": -3.63, "log_moment_slope_with_log_volume": 0.01, "hydrostatic_bulk_modulus_GPa": 104}, "structure": {"cell": {"a": 15.149, "b": 8.778, "c": 8.814, "beta": 125.65}, "sites": [["Na", "4c", 0.25, 0.25, 0], ["Na", "8f", 0.1784, 0.0695, 0.2412], ["Fe", "8f", 0.1027, 0.2557, 0.5573], ["P", "4e", 0, 0.955, 0.25], ["P", "8f", 0.1495, 0.4017, 0.2625], ["O", "8f", 0.0421, 0.3315, 0.1037], ["O", "8f", 0.073, 0.0552, 0.4247], ["O", "8f", 0.0785, 0.1419, 0.7343], ["O", "8f", 0.1574, 0.4253, 0.7481], ["O", "8f", 0.1686, 0.3682, 0.4503], ["O", "8f", 0.2383, 0.3262, 0.2518]], "relaxed_in": "r²SCAN+U (U = 2.5 eV on Fe)", "starting_structure": "a calculated one from the Materials Project"}, "ground_state": {"method": "r²SCAN+U", "program": "dft", "energy_above_hull_meV_per_atom": 0, "band_gap_eV": 2.77, "magnetic_order": "antiferromagnetic"}, "notes_on_the_results": {"notes": ["With 2% less and more volume (steps of 0.02 in ln V), and the shape and atoms relaxed, in the same magnetic order, the pressure changes by +2.19 and −1.98 GPa, which is a bulk modulus of 104 GPa. Each 1% of volume changes a by 0.26%, b by 0.20% and c by 0.42%, and the angles too.", "The r²SCAN+U gap changes by +72 meV when squeezed and by −74 meV when stretched, so dE/d ln V is −3.64 eV and dE/dP is 34.9 meV per GPa.", "The least direct gap changes by +72 meV when squeezed and by −73 meV when stretched, so its dE/d ln V is −3.63 eV and its dE/dP is 34.8 meV per GPa.", "The integral of the spin density's size, which is 0.49 μB per atom, changes by −0.01% when squeezed and by +0.01% when stretched, so d ln m/d ln V is 0.01."]}, "run_times": {"this_property": ["r²SCAN+U relaxation in a fixed cell, 7 runs (40 atoms, 72 k-points, spin-polarised): from 69 s (3 steps) to 4.5 min (5 steps) on 16 vCPUs, summing to 16 min.", "r²SCAN+U single point with band energies, 3 runs (40 atoms, 72 k-points, bands at 50 k-points, spin-polarised): 63 s to 2.3 min each on 16 vCPUs, summing to 4.4 min.", "Together these used 5.5 vCPU-hours."]}}